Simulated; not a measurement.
{"material": "amorphous Zr₇₉Hf₂₁ oxide", "family": "amorphous high-κ oxides", "design": {"base": "Zr", "second": "Hf", "second_percent": 21, "third": null, "third_percent": 0, "fourth": null, "fourth_percent": 0, "nitrogen": 0}, "nominal_atomic_percent": {"Hf": 7.0, "O": 66.67, "Zr": 26.33}, "method": "One cell of this glass, which learned potentials quenched from the melt and DFT then relaxed. One cell's values scatter about the glass's. Springs kept the hot anions from pairing. So fast a quench leaves more disorder than a real glass has, and the composition may really crystallise or unmix. VASP then calculated the cells in r²SCAN+rVV10 at one k-point, without spin. A cell counts as relaxed if no force is over 0.15 eV/Å. A learned potential proposes how the ions follow a strain or a field, and directions in which it slides are pinned. That can leave one cell's modulus a fifth too high. The moduli are Voigt's averages, an upper bound. Neighbours are counted within 1.32 times the cation's usual distance to its three nearest anions, and their means are over the cations. The mean bond length averages each kind of bond's median. The formation energy is from the elements' crystals and molecules, whose runs had their own cutoff and k-meshes, with no correction. The electrons' responses are plain r²SCAN's. The spectrum is of independent electrons on a finer mesh, with the empty bands raised by HSE06's shift. Tauc's line is fitted where α is 30,000 to 200,000 per cm, and no gap is given where it ends well below the cells' lowest transitions. The index is at 633 nm, from ε∞ in a finite field, with that spectrum's dispersion.", "check_against_measurements": {"summary": "Against measurements on dense films and bulk glasses of oxides and oxynitrides, this method's mean error, and its root-mean-square error in a change, were: density 1% low and 5% (45 cases); Young's modulus 18% low and 21% (29 cases); index 1% high and 3% (34 cases); dielectric constant κ 3% low and 37% (76 cases); Tauc gap 13% low and 23% (31 cases, and 1 with no value). Over amorphous materials of all sorts, they were 1% high and 2% for 50 bond lengths, and 1% high and 13% for 53 coordination numbers. No formation energy or thermal conductivity was compared.", "properties": {"density": {"bar": "met", "least_change_taken_as_resolved": "12%"}, "Young's modulus": {"bar": "missed, with an error in a change of 21% (23% among films), against a bar of 11% and 64% for predicting no change", "least_change_taken_as_resolved": "26%"}, "refractive index": {"bar": "missed, with an error in a change of 4.1% among films, against a bar of 3.5% and 19% for predicting no change", "least_change_taken_as_resolved": "7%"}, "dielectric constant κ": {"bar": "missed, with an error in a change of 37% (45% among films), against a bar of 15% and 90% for predicting no change", "least_change_taken_as_resolved": "57%"}, "Tauc gap": {"bar": "missed, with an error in a change of 23%, against a bar of 9% and 39% for predicting no change", "least_change_taken_as_resolved": "26%"}, "mean bond length": {"bar": "missed, with an error in a change of 2.7% among films, against a bar of 2% and 22% for predicting no change", "least_change_taken_as_resolved": "4%"}, "mean coordination number": {"bar": "missed, with an error in a change of 13% (15% among films), against a bar of 10% and 69% for predicting no change", "least_change_taken_as_resolved": "17%"}}}, "known_limit": "In the comparison with measurements, five of nine films with much La or Zr had a calculated κ of 1.6 to 1.8 times the measured one, though two of LaLuO₃ had a third too little. So a rise in κ that comes from adding either may not be real.", "atoms_in_the_cell": {"Hf": 7, "O": 66, "Zr": 26}, "density_g_per_cm3": 6.101, "youngs_modulus_gpa": 121.701, "mean_coordination": 6.364, "mean_bond_length_angstrom": 2.119, "formation_energy_ev_per_atom": -3.646, "bulk_modulus_gpa": 98.59, "shear_modulus_gpa": 47.016, "failures": [], "structure_from_the_learned_potential": {"cubic_cell_side_angstrom": 10.851, "positions_angstrom": {"Hf": [[1.233, 9.798, 10.765], [6.355, 0.521, 2.065], [7.421, 3.371, 7.677], [1.686, 7.812, 3.098], [9.058, 7.929, 6.127], [9.548, 0.737, 1.021], [5.581, 0.298, 7.11]], "O": [[5.854, 9.985, 0.536], [4.703, 4.285, 10.281], [9.078, 9.682, 5.088], [4.419, 5.068, 2.202], [6.871, 1.88, 6.304], [5.371, 9.325, 8.295], [1.83, 0.682, 5.531], [6.692, 4.533, 4.118], [8.651, 10.045, 10.594], [3.709, 4.084, 4.814], [10.582, 9.644, 1.286], [8.745, 6.15, 5.194], [2.757, 7.69, 1.397], [4.082, 9.736, 6.116], [0.011, 7.781, 4.732], [6.139, 9.515, 3.072], [0.696, 4.537, 5.713], [4.066, 6.95, 9.569], [5.943, 2.428, 8.798], [2.994, 4.227, 7.637], [3.765, 8.683, 3.728], [8.896, 3.01, 4.817], [7.841, 7.672, 9.939], [10.185, 6.614, 7.609], [1.579, 9.849, 3.434], [7.072, 7.879, 6.26], [7.236, 0.045, 8.443], [1.045, 2.014, 7.687], [10.38, 1.133, 4.539], [9.506, 9.01, 7.843], [9.106, 5.088, 2.764], [7.704, 5.399, 7.556], [3.838, 1.06, 7.979], [7.904, 3.928, 9.619], [2.687, 2.312, 2.76], [0.909, 9.517, 6.629], [9.528, 3.544, 7.585], [4.577, 6.684, 6.343], [2.635, 2.329, 10.147], [9.567, 1.551, 9.898], [0.64, 4.27, 3.091], [4.51, 1.294, 5.36], [6.046, 6.931, 4.071], [0.174, 6.773, 2.238], [2.101, 7.003, 7.267], [6.631, 1.925, 3.578], [8.466, 0.46, 2.78], [7.008, 4.274, 1.484], [9.582, 5.997, 0.023], [9.353, 1.018, 6.8], [3.058, 10.185, 0.596], [5.381, 7.213, 1.172], [0.857, 0.995, 0.566], [2.044, 4.935, 1.006], [0.348, 8.079, 10.119], [8.063, 7.509, 1.984], [2.165, 6.178, 4.141], [4.27, 0.224, 2.601], [2.466, 9.234, 8.719], [5.055, 1.843, 0.84], [0.101, 4.164, 9.946], [6.626, 10.381, 5.544], [7.574, 1.628, 0.815], [5.772, 4.125, 6.629], [0.56, 10.753, 9.061], [9.833, 2.826, 1.523]], "Zr": [[6.693, 6.117, 2.378], [0.58, 2.276, 9.655], [3.124, 1.346, 1.122], [6.45, 3.133, 10.793], [3.333, 10.793, 4.409], [4.452, 8.957, 1.742], [6.801, 9.299, 9.773], [9.303, 7.987, 0.564], [2.695, 4.304, 3.001], [3.792, 5.913, 0.457], [9.364, 5.288, 8.94], [10.601, 2.719, 6.045], [0.208, 10.166, 4.854], [5.473, 3.009, 4.946], [3.924, 7.929, 7.938], [2.062, 0.168, 7.525], [5.64, 8.712, 4.875], [3.959, 3.042, 8.8], [2.73, 5.439, 6.106], [8.295, 3.256, 2.841], [10.505, 5.749, 4.197], [6.647, 5.851, 5.805], [0.617, 8.126, 8.125], [10.775, 4.784, 1.201], [8.239, 0.793, 4.945], [9.242, 0.051, 8.522]]}}, "structure_relaxed_by_dft": {"cubic_cell_side_angstrom": 10.838, "positions_angstrom": {"Hf": [[1.268, 9.772, 10.74], [6.343, 0.507, 2.056], [7.426, 3.36, 7.655], [1.686, 7.81, 3.086], [9.038, 7.918, 6.124], [9.562, 0.731, 1.03], [5.581, 0.303, 7.132]], "O": [[5.871, 9.95, 0.543], [4.711, 4.27, 10.263], [9.061, 9.681, 5.111], [4.413, 5.05, 2.202], [6.84, 1.88, 6.289], [5.367, 9.319, 8.296], [1.826, 0.676, 5.51], [6.67, 4.524, 4.124], [8.643, 10.027, 10.591], [3.678, 4.078, 4.824], [10.589, 9.633, 1.28], [8.72, 6.151, 5.174], [2.747, 7.694, 1.376], [4.047, 9.734, 6.135], [0.001, 7.793, 4.693], [6.121, 9.518, 3.095], [0.688, 4.551, 5.708], [4.103, 6.948, 9.559], [5.957, 2.401, 8.78], [2.954, 4.247, 7.658], [3.745, 8.665, 3.726], [8.865, 3.004, 4.81], [7.887, 7.635, 9.885], [10.162, 6.617, 7.591], [1.57, 9.846, 3.406], [7.059, 7.876, 6.27], [7.23, 0.035, 8.45], [1.031, 1.999, 7.665], [10.36, 1.136, 4.56], [9.501, 9.016, 7.828], [9.072, 5.079, 2.744], [7.681, 5.398, 7.547], [3.831, 1.073, 7.959], [7.896, 3.924, 9.595], [2.708, 2.31, 2.764], [0.913, 9.497, 6.607], [9.52, 3.573, 7.569], [4.581, 6.698, 6.323], [2.646, 2.334, 10.121], [9.572, 1.546, 9.904], [0.629, 4.258, 3.094], [4.494, 1.289, 5.347], [6.066, 6.938, 4.063], [0.168, 6.763, 2.222], [2.1, 7.009, 7.257], [6.603, 1.912, 3.57], [8.466, 0.468, 2.793], [6.986, 4.256, 1.483], [9.565, 5.984, 0.043], [9.294, 1.059, 6.816], [3.094, 10.175, 0.57], [5.392, 7.189, 1.176], [0.886, 0.978, 0.559], [2.041, 4.927, 0.995], [0.363, 8.055, 10.111], [8.062, 7.534, 1.979], [2.15, 6.173, 4.127], [4.266, 0.222, 2.579], [2.461, 9.229, 8.724], [5.063, 1.817, 0.814], [0.087, 4.16, 9.933], [6.605, 10.362, 5.566], [7.589, 1.647, 0.85], [5.739, 4.111, 6.643], [0.56, 10.727, 9.045], [9.846, 2.803, 1.539]], "Zr": [[6.733, 6.103, 2.389], [0.597, 2.285, 9.635], [3.121, 1.343, 1.111], [6.452, 3.114, 10.774], [3.333, 10.781, 4.395], [4.459, 8.933, 1.735], [6.81, 9.255, 9.763], [9.325, 7.978, 0.57], [2.686, 4.304, 3.003], [3.803, 5.891, 0.453], [9.324, 5.311, 8.942], [10.576, 2.718, 6.044], [0.203, 10.153, 4.835], [5.446, 3.007, 4.944], [3.924, 7.919, 7.923], [2.068, 0.156, 7.497], [5.618, 8.697, 4.89], [3.972, 3.049, 8.766], [2.664, 5.422, 6.105], [8.269, 3.22, 2.824], [10.471, 5.755, 4.171], [6.614, 5.848, 5.808], [0.61, 8.124, 8.117], [10.763, 4.771, 1.196], [8.209, 0.787, 4.946], [9.231, 0.06, 8.526]]}}, "run_times": ["melt and quench on the learned potential PET-MAD-S 1.6 (with VASP's single points, to correct its pressure), 5 runs (99 atoms): 4,862 to 7,885 s each on 4 vCPUs (AMD EPYC).", "r²SCAN+rVV10 relaxation in VASP, 6 runs (99 to 102 atoms): 267 to 572 s each on 16 vCPUs (AMD EPYC, Intel Xeon).", "r²SCAN response to a field in VASP, 4 runs (99 to 102 atoms): 947 to 2,253 s each on 16 vCPUs (AMD EPYC, Intel Xeon).", "r²SCAN+rVV10 force constants in VASP, 4 runs (99 to 102 atoms): 479 to 822 s each on 16 vCPUs (AMD EPYC, Intel Xeon).", "r²SCAN+rVV10 elastic constants in VASP, 6 runs (99 to 102 atoms): 715 to 1,110 s each on 16 vCPUs (AMD EPYC, Intel Xeon).", "HSE06 levels in VASP, 4 runs (99 to 102 atoms): 163 to 343 s each on 16 vCPUs (AMD EPYC, Intel Xeon).", "r²SCAN optical spectrum in VASP, 4 runs (99 to 102 atoms): 631 to 889 s each on 16 vCPUs (AMD EPYC, Intel Xeon).", "melt and quench on the learned potential PET-MAD-S 1.6 (102 atoms): 3,839 s on 4 vCPUs (Intel Xeon)."]}